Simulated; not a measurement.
{"formula": "Sn(BF4)F", "space_group": "Cc", "property": "piezoelectric response", "method": {"name": "r²SCAN+rVV10, from the Berry phases and stresses of strained cells, the Born charges and the vibrations at Γ, at 0 K, with the response to a field in r²SCAN", "program": "dft", "known_error": "In our tests of r²SCAN on three crystals like wurtzite, d₃₃ was 2 to 20% from the measured one, and a soft crystal's coefficients, or those whose electrons' and atoms' parts largely cancel, can be much further off."}, "notes": ["The coefficients are the independent ones of one domain, in Voigt's notation, with x along a and y in the plane of a and b. e is for a held strain, and d for a free crystal. Both change sign in the inverted crystal.", "The values leave out spin–orbit coupling.", "The remaining notes are on the crystal's structure and ground state.", "The gap of a halide in r²SCAN+rVV10 is typically 25 to 35% too narrow, by our tests."], "caution": "Some of these results are doubtful; see the notes after them.", "structure": {"cell": {"a": 11.044, "b": 6.628, "c": 5.572, "beta": 106.32}, "sites": [["Sn", "4a", 0, 0.217, 0], ["B", "4a", 0.2606, 0.309, -0.1227], ["F", "4a", 0.0541, 0.0404, 0.3234], ["F", "4a", 0.1512, 0.6354, 0.197], ["F", "4a", 0.2256, 0.2219, 0.0826], ["F", "4a", 0.3329, 0.5163, 0.4746], ["F", "4a", 0.3344, 0.1762, -0.2096]], "relaxed_in": "r²SCAN+rVV10", "starting_structure": "a calculated one from the Alexandria database"}, "values": {"largest_longitudinal_e_C_per_m2": 0.65, "largest_longitudinal_d_pC_per_N": 12.5, "largest_shear_d_pC_per_N": 27.9, "size_of_hydrostatic_d_pC_per_N": 2.6, "largest_longitudinal_g_mV_m_per_N": 133, "largest_thickness_coupling_k2_percent": 3.6, "largest_shear_thickness_coupling_k2_percent": null, "largest_clamped_film_e31f_C_per_m2": 0.48, "largest_harvesting_figure_GPa": 2.6, "e_C_per_m2": {"e11": 0.64, "e12": 0.06, "e13": -0.02, "e15": 0.07, "e24": 0.12, "e26": -0.14, "e31": -0.3, "e32": -0.03, "e33": 0.1, "e35": -0.05}, "d_pC_per_N": null, "elastic_constants_GPa": {"C11": 74.0, "C12": 16.4, "C13": 18.5, "C22": 22.3, "C23": 12.3, "C33": 23.0, "C44": 6.7, "C55": 13.1, "C66": 15.3, "C15": -7.9, "C25": 1.6, "C35": -4.0, "C46": 0.2}}, "ground_state": {"method": "r²SCAN+rVV10", "program": "dft", "energy_above_hull_meV_per_atom": 0, "magnetic_order": "none"}, "notes_on_the_results": {"notes": ["The longitudinal e is largest in size along (x, y, z) = (−1.00, 0.00, 0.07), at −0.65 C/m². Of that, +0.17 comes from the electrons with the atoms held, and −0.82 from the atoms' shifts, to which the vibration at 90 cm⁻¹ (62% F and 35% Sn, by kinetic energy) gives −0.43.", "A plate's most nearly longitudinal thickness vibration has a coupling k² of up to 3.6%, with the plate's normal along (x, y, z) = (1.00, 0.00, 0.05). Along it, the static permittivity with the cell held is 16.0, and the stiffness against stretching is 72 GPa. A shear thickness vibration's k² is too unsure to count as a result, since a small error in the forces would change it by more than a quarter.", "In a film that its substrate holds in the plane, the transverse coefficient e₃₁,f, which is the charge on its faces for a stretch in the plane, is up to 0.48 C/m² in size, with the film's normal along (x, y, z) = (−0.27, 0.60, 0.75). With that normal, e₃₁,f is −0.48 C/m² for a stretch along (x, y, z) = (0.95, 0.31, 0.09), against −0.11 for one across that. Of the −0.48, +0.10 comes from the electrons with the atoms held, and −0.58 from the atoms' shifts, to which the vibration at 58 cm⁻¹ (61% F and 36% Sn, by kinetic energy) gives −0.43. The harvesting figure e₃₁,f²/ε is up to 2.6 GPa, with the normal along (x, y, z) = (−0.21, 0.60, 0.77), where e₃₁,f is 0.47 C/m² in size and the film's relative permittivity is 9.7.", "The strain coefficients d are too unsure to count one by one, since together they would change by more than a quarter with C₁₁, C₂₂, … C₆₆ each 1 GPa stiffer and the vibrations stiffer by their likely error. Most of that change comes from the vibrations, the lowest of which is at 58 cm⁻¹. The largest longitudinal d is less sensitive, and is 12.5 pC/N in size, with the field along (x, y, z) = (1.00, 0.00, 0.07). A plate's largest voltage coefficient g is less sensitive, and is 133 mV m/N in size, with the field along (x, y, z) = (−0.11, 0.57, 0.81). The largest shear coefficient is less sensitive, and is 27.9 pC/N in size, with the field along (x, y, z) = (−0.83, 0.00, 0.55). The hydrostatic coefficient, which is the polarisation that an equal pressure on all sides gives, is less sensitive, and is 2.6 pC/N in size.", "Those oversensitive figures came out as follows: the shear k² 5.8%.", "The remaining notes are on the crystal's structure and ground state.", "The crystal's relaxation moved far from the starting structure.", "The crystal's strongest bonds, judged by their lengths, formed chains before its relaxation, and now form a three-dimensional network."]}, "run_times": {"this_property": ["r²SCAN+rVV10 finite-difference Γ-point phonons with their ground state (14 atoms, 48 k-points): 1.9 min on 16 vCPUs (Intel Xeon).", "r²SCAN DFPT permittivity and Born charges with their ground state (14 atoms, 48 k-points, further k-points of its own for the field's response): 12 s on 16 vCPUs (Intel Xeon).", "r²SCAN+rVV10 single point with Berry-phase polarisation, 5 runs (14 atoms, 80 k-points): 15 to 28 s each on 4 vCPUs (Intel Xeon), summing to 2.1 min.", "r²SCAN+rVV10 single point with Berry-phase polarisation, 4 runs (14 atoms, 80 k-points): 9 to 20 s each on 16 vCPUs (Intel Xeon), summing to 54 s.", "Together these used 57 vCPU-minutes."]}}